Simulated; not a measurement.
{"material": "amorphous Ta₉₄Hf₆ oxide", "family": "amorphous high-κ oxides", "design": {"base": "Ta", "second": "Hf", "second_percent": 6, "third": null, "third_percent": 0, "fourth": null, "fourth_percent": 0, "nitrogen": 0}, "nominal_atomic_percent": {"Hf": 1.73, "O": 71.18, "Ta": 27.09}, "method": "One cell of this glass, which learned potentials quenched from the melt and DFT then relaxed. One cell's values scatter about the glass's. Springs kept the hot anions from pairing. So fast a quench leaves more disorder than a real glass has, and the composition may really crystallise or unmix. VASP then calculated the cells in r²SCAN+rVV10 at one k-point, without spin. A learned potential proposes how the ions follow a strain or a field, and directions in which it slides are pinned. That can leave one cell's modulus a fifth too high. The moduli are Voigt's averages, an upper bound. Neighbours are counted within 1.32 times the cation's usual distance to its three nearest anions, and their means are over the cations. The mean bond length averages each kind of bond's median. The formation energy is from the elements' crystals and molecules, with no correction. The electrons' responses are plain r²SCAN's. The spectrum is of independent electrons on a finer mesh, with the empty bands raised by HSE06's shift. Tauc's line is fitted where α is 30,000 to 200,000 per cm, and no gap is given where it ends well below the cells' lowest transitions. The index is at 633 nm, from ε∞ in a finite field, with that spectrum's dispersion.", "check_against_measurements": {"summary": "Against measurements on dense films and bulk glasses of oxides and oxynitrides, this method's mean error, and its root-mean-square error in a change, were: density 1% low and 5% (45 cases); Young's modulus 18% low and 21% (29 cases); index 1% high and 3% (34 cases); dielectric constant κ 3% low and 37% (76 cases); Tauc gap 13% low and 23% (31 cases, and 1 with no value). Over amorphous materials of all sorts, they were 1% high and 2% for 50 bond lengths, and 1% high and 13% for 53 coordination numbers. No formation energy or thermal conductivity was compared.", "properties": {"density": {"bar": "met", "least_change_taken_as_resolved": "12%"}, "Young's modulus": {"bar": "missed, with an error in a change of 21% (23% among films), against a bar of 11% and 64% for predicting no change", "least_change_taken_as_resolved": "26%"}, "refractive index": {"bar": "missed, with an error in a change of 4.1% among films, against a bar of 3.5% and 19% for predicting no change", "least_change_taken_as_resolved": "7%"}, "dielectric constant κ": {"bar": "missed, with an error in a change of 37% (45% among films), against a bar of 15% and 90% for predicting no change", "least_change_taken_as_resolved": "57%"}, "Tauc gap": {"bar": "missed, with an error in a change of 23%, against a bar of 9% and 39% for predicting no change", "least_change_taken_as_resolved": "26%"}, "mean bond length": {"bar": "missed, with an error in a change of 2.7% among films, against a bar of 2% and 22% for predicting no change", "least_change_taken_as_resolved": "4%"}, "mean coordination number": {"bar": "missed, with an error in a change of 13% (15% among films), against a bar of 10% and 69% for predicting no change", "least_change_taken_as_resolved": "17%"}}}, "atoms_in_the_cell": {"Hf": 2, "O": 69, "Ta": 26}, "density_g_per_cm3": 7.243, "mean_coordination": 5.571, "mean_bond_length_angstrom": 1.963, "formation_energy_ev_per_atom": -3.054, "static_dielectric_constant": 19.101, "refractive_index": 2.058, "tauc_gap_ev": 4.796, "electronic_dielectric_constant": 4.065, "hse06_gap_between_levels_at_gamma_ev": 4.925, "failures": ["It gave no elastic constants. They came out unstable, which this method's noise can cause."], "structure_from_the_learned_potential": {"cubic_cell_side_angstrom": 11.345, "positions_angstrom": {"Hf": [[5.564, 5.185, 1.831], [5.822, 4.596, 9.912]], "O": [[4.213, 10.759, 8.984], [3.623, 8.738, 0.853], [4.923, 1.757, 2.456], [8.371, 6.484, 7.187], [5.473, 8.69, 10.248], [0.718, 11.138, 1.723], [10.12, 6.259, 3.456], [2.668, 10.695, 6.731], [3.81, 5.771, 6.189], [9.757, 5.59, 0.218], [1.924, 5.424, 8.499], [10.621, 3.145, 9.102], [8.125, 7.892, 4.625], [2.639, 6.877, 4.012], [4.18, 3.396, 9.185], [5.731, 6.951, 5.238], [0.984, 7.747, 1.97], [5.316, 3.637, 0.314], [3.597, 1.881, 4.732], [2.231, 9.603, 3.381], [8.78, 7.752, 9.818], [4.319, 1.34, 7.371], [5.743, 1.247, 9.897], [0.354, 4.928, 2.101], [7.343, 4.228, 2.04], [4.385, 5.951, 9.352], [3.824, 6.389, 1.389], [0.671, 6.5, 11.178], [3.545, 1.469, 11.158], [1.24, 3.656, 4.457], [2.717, 7.72, 9.901], [7.769, 10.216, 10.189], [5.471, 0.007, 5.269], [10.332, 4.872, 5.546], [7.665, 5.186, 5.084], [7.202, 1.737, 0.768], [6.545, 10.798, 7.799], [0.363, 10.835, 8.235], [1.867, 1.555, 9.043], [9.415, 0.847, 7.914], [6.094, 2.953, 5.374], [7.814, 4.421, 9.588], [0.295, 8.232, 8.451], [5.903, 6.124, 11.248], [10.176, 10.256, 3.418], [4.502, 8.468, 3.709], [0.54, 1.874, 6.792], [9.385, 7.831, 1.344], [10.599, 9.688, 11.013], [1.117, 0.914, 4.329], [9.641, 3.294, 3.302], [4.668, 8.994, 6.419], [7.008, 9.851, 3.149], [9.098, 9.324, 7.634], [10.534, 5.91, 9.002], [10.895, 0.97, 10.561], [0.319, 9.89, 5.471], [8.708, 10.46, 1.24], [8.448, 11.047, 5.286], [2.279, 8.042, 6.574], [7.39, 1.349, 3.402], [5.086, 4.773, 3.745], [5.533, 10.972, 0.5], [2.766, 3.413, 6.849], [9.427, 3.143, 0.246], [6.523, 6.939, 2.371], [10.469, 7.482, 6.286], [5.62, 4.664, 7.449], [9.639, 1.102, 2.105]], "Ta": [[9.637, 7.45, 8.093], [1.131, 6.828, 9.447], [8.931, 8.972, 11.257], [3.731, 1.478, 9.2], [1.17, 9.586, 7.048], [10.531, 0.032, 0.732], [8.436, 11.072, 3.25], [4.321, 7.395, 10.951], [10.944, 4.436, 3.811], [5.909, 4.925, 5.486], [1.905, 2.316, 5.517], [10.868, 6.532, 1.472], [5.436, 1.613, 4.308], [2.802, 7.981, 2.413], [6.442, 8.101, 3.741], [11.326, 1.378, 8.576], [8.419, 2.746, 1.773], [4.626, 10.799, 6.962], [8.356, 10.906, 7.139], [3.73, 7.535, 5.43], [9.215, 6.458, 5.317], [5.266, 1.587, 0.612], [9.587, 4.394, 10.102], [3.605, 4.771, 7.833], [0.694, 10.619, 3.658], [5.948, 10.593, 10.074]]}}, "structure_relaxed_by_dft": {"cubic_cell_side_angstrom": 11.223, "positions_angstrom": {"Hf": [[5.522, 5.126, 1.813], [5.784, 4.498, 9.765]], "O": [[4.095, 10.593, 8.913], [3.563, 8.688, 0.738], [4.883, 1.695, 2.447], [8.358, 6.361, 7.185], [5.574, 8.578, 10.164], [0.734, 11.044, 1.504], [10.036, 6.283, 3.474], [2.515, 10.438, 6.627], [3.792, 5.563, 6.084], [9.823, 5.565, 0.317], [1.879, 5.331, 8.529], [10.545, 3.145, 8.984], [8.081, 7.83, 4.666], [2.503, 6.869, 3.949], [4.045, 3.306, 9.108], [5.688, 6.831, 5.233], [0.889, 8.063, 2.139], [5.215, 3.597, 0.323], [3.566, 1.784, 4.695], [2.542, 9.771, 3.168], [8.497, 7.61, 9.777], [4.138, 1.276, 7.266], [5.639, 1.262, 9.754], [0.564, 5.146, 2.163], [7.321, 4.237, 2.017], [4.341, 5.864, 9.274], [3.832, 6.376, 1.365], [0.785, 6.747, 11.187], [3.445, 1.405, 11.064], [1.361, 3.591, 4.286], [2.807, 7.726, 9.669], [7.757, 10.227, 9.968], [5.429, 11.156, 5.234], [10.418, 4.898, 5.534], [7.669, 5.109, 5.089], [7.14, 1.784, 0.718], [6.365, 10.649, 7.72], [0.093, 10.709, 7.747], [1.717, 1.387, 8.887], [9.112, 0.97, 7.844], [6.057, 2.857, 5.415], [7.792, 4.363, 9.564], [0.248, 8.235, 8.481], [5.918, 6.028, 11.11], [10.086, 10.085, 3.217], [4.463, 8.289, 3.662], [0.387, 1.929, 6.607], [9.157, 7.77, 1.425], [10.369, 9.478, 10.922], [1.04, 0.818, 4.22], [9.661, 3.328, 3.245], [4.558, 8.823, 6.323], [6.91, 9.759, 3.15], [8.916, 9.224, 7.632], [10.486, 5.916, 9.039], [10.625, 0.864, 10.293], [0.492, 9.448, 5.057], [8.459, 10.399, 1.195], [8.398, 10.912, 5.245], [2.217, 7.774, 6.608], [7.359, 1.397, 3.38], [5.097, 4.654, 3.731], [5.52, 10.844, 0.487], [2.635, 3.328, 6.78], [9.445, 3.086, 0.308], [6.507, 6.874, 2.356], [10.414, 7.528, 6.33], [5.58, 4.573, 7.47], [9.548, 1.071, 2.108]], "Ta": [[9.518, 7.407, 8.154], [1.179, 6.853, 9.408], [8.659, 8.862, 11.2], [3.568, 1.388, 9.128], [0.992, 9.298, 6.81], [10.34, 0.007, 0.644], [8.387, 10.942, 3.24], [4.349, 7.298, 10.794], [10.956, 4.479, 3.764], [5.898, 4.822, 5.491], [1.851, 2.223, 5.396], [10.789, 6.667, 1.554], [5.414, 1.545, 4.29], [2.825, 8.035, 2.363], [6.413, 8.004, 3.753], [11.055, 1.35, 8.349], [8.351, 2.717, 1.812], [4.447, 10.626, 6.884], [8.181, 10.797, 7.098], [3.654, 7.347, 5.381], [9.194, 6.411, 5.346], [5.204, 1.56, 0.605], [9.563, 4.346, 10.08], [3.489, 4.656, 7.781], [0.79, 10.426, 3.397], [5.914, 10.497, 9.91]]}}, "run_times": ["melt and quench on the learned potential PET-MAD-S 1.6 (with VASP's single points, to correct its pressure), 6 runs (97 to 101 atoms): 2,884 to 8,053 s each on 4 vCPUs (AMD EPYC, Intel Xeon).", "r²SCAN+rVV10 relaxation in VASP, 6 runs (97 to 101 atoms): 621 to 2,046 s each on 16 vCPUs (AMD EPYC, Intel Xeon).", "r²SCAN response to a field in VASP, 4 runs (97 to 101 atoms): 1,898 to 3,683 s each on 16 vCPUs (AMD EPYC).", "r²SCAN+rVV10 force constants in VASP, 4 runs (97 to 101 atoms): 384 to 795 s each on 16 vCPUs (AMD EPYC).", "r²SCAN+rVV10 elastic constants in VASP, with no result: 801 s on 16 vCPUs (Intel Xeon).", "HSE06 levels in VASP, 4 runs (97 to 101 atoms): 240 to 319 s each on 16 vCPUs (AMD EPYC, Intel Xeon).", "r²SCAN optical spectrum in VASP, 4 runs (97 to 101 atoms): 452 to 1,069 s each on 16 vCPUs (AMD EPYC, Intel Xeon).", "r²SCAN+rVV10 elastic constants in VASP, 5 runs (97 to 101 atoms): 909 to 1,598 s each on 16 vCPUs (AMD EPYC)."]}